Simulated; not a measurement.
{"molecule": "WCl2Br3", "what": "The cross section and rate for the ionisation of tribromodichlorotungsten by electrons, with its polarisability, in the gas", "formula": "Br3Cl2W", "about": "Each species is calculated as one molecule in vacuum, in its lowest form found. Molecules are chosen to fill series, and some have never been made.", "series": ["The ions of MCl2Br3, in the gas", "The ions of WClₙBr3, in the gas", "The ions of WCl₅₋ₙBrₙ, in the gas", "The ions of WCl2Brₙ, in the gas"], "method": {"structure": "The lowest form found of the neutral, a doublet, from starts that the learned potential OrbMol-v2 proposed. It was relaxed in ωB97X-D3(BJ), in PySCF.", "cross_section": "The binary-encounter-Bethe (BEB) model of Kim and Rudd (Phys. Rev. A 50, 3954), a formula with no fitted constant, on the binding and kinetic energies of Hartree–Fock orbitals from PySCF 2.15.1. Those are in def2-TZVP. The level with the largest share (73%) of the orbital that ωB97X-D3(BJ)'s ion lacks is moved to ωB97M-V's vertical ionisation energy, as is any that lies above that, and the others keep Hartree–Fock's energies, which are often too deep. The rates depend strongly on those levels, so they're rougher than the peak. It's the total over all the ions that a collision gives, but leaves out excitation followed by autoionisation. Orbitals of like energies are listed together. Atoms beyond Ne have that basis uncontracted, and SBKJC core potentials, after Huo and Kim (Chem. Phys. Lett. 319, 576). Ionisation from those cores is left out.", "on_G₀W₀'s_levels": "The same sum, on ωB97X-D3(BJ)'s orbitals in that basis, with their binding energies from PySCF's G₀W₀ (density-fitted, by analytic continuation), and with no level moved. Each estimates a band of the photoelectron spectrum, without spin–orbit coupling, though beyond about 20 eV a real band often breaks up into satellites. Levels that DFT puts deeper than 40 eV only keep DFT's energies, and are marked so. A level's make-up is Löwdin's, in the free atoms' orbitals. Each spin has levels of its own, which only roughly stand for the ion's multiplets.", "dipole_and_polarisability": "ωB97M-V without its VV10 term, in PySCF, with all electrons in x2c-TZVPPall and diffuse functions. The polarisability is the electronic part alone, from the dipole in small static fields."}, "checks_against_measurements": ["On 1 measured peak cross section of a transition metal's compound, BEB on Hartree–Fock's levels is off by 0.30 Å² (2.0%), but that is too few to judge. BEB on G₀W₀'s levels is off by 9.7%.", "The rates, and the cross sections away from the peak, aren't checked.", "On 23 measured first photoelectron bands of transition metals' compounds (mostly closed shells), G₀W₀ is off by a mean of 0.25 eV (2.6%) and at most 0.7 eV, which passes the limit of 5% that was set beforehand. Their deeper levels aren't checked.", "On 16 measured polarisabilities (of hydrides, halides, three metallocenes and OsO4), ωB97M-V is off by a mean of 0.31 Å³ (3.6%), which passes the limit of 6% that was set beforehand, as do its trends. It had no case like this one, so this counts as unchecked."], "doubts": ["Some of these results are doubtful; see the notes after them."], "vertical_ionisation_energy_eV": {"ωB97M-V": 8.77, "PBE0-D3(BJ)": 8.42, "r²SCAN-D4": 8.16, "B2GP-PLYP-D3(BJ)": 8.16, "CCSD(T)": 8.42}, "Hartree–Fock_orbitals_[binding_eV,kinetic_eV,electrons]": [[10.8, 20.5, 1], [10.8, 33.3, 1, "moved to the ionisation energy"], [11.2, 20.3, 2], [11.3, 23.3, 1], [11.8, 21.3, 3], [12.0, 19.9, 1], [12.2, 23.9, 2], [12.4, 19.5, 1], [12.6, 23.1, 1], [13.4, 18.0, 2], [13.9, 20.9, 4], [14.3, 19.7, 1], [14.8, 24.2, 2], [15.3, 23.0, 4], [15.8, 24.8, 2], [16.4, 31.5, 1], [16.6, 26.3, 2], [28.0, 14.3, 2], [28.8, 14.6, 4], [29.7, 14.9, 2], [31.1, 15.8, 2], [56.9, 50.5, 2], [58.5, 50.2, 2], [59.5, 50.0, 2], [98.8, 36.9, 2]], "BEB_cross_section_Å²": {"10 eV": 0.11, "12 eV": 0.556, "15 eV": 3.03, "20 eV": 8.46, "30 eV": 15.2, "50 eV": 20.3, "70 eV": 21.0, "100 eV": 20.1, "200 eV": 15.4, "500 eV": 8.82, "1000 eV": 5.29}, "its_peak": {"eV": 68, "Å²": 21.0}, "BEB_rate_coefficient_for_Maxwellian_electrons_m³_per_s": {"kT = 2 eV": {"value": 4.8e-16, "with_the_methods'_highest_and_lowest_ionisation_energies": [4.8e-16, 5.4e-16]}, "kT = 3 eV": {"value": 4.2e-15, "with_the_methods'_highest_and_lowest_ionisation_energies": [4.2e-15, 4.5e-15]}, "kT = 5 eV": {"value": 2.9e-14, "with_the_methods'_highest_and_lowest_ionisation_energies": [2.9e-14, 3e-14]}, "kT = 10 eV": {"value": 1.5e-13, "with_the_methods'_highest_and_lowest_ionisation_energies": [1.5e-13, 1.5e-13]}}, "on_G₀W₀'s_levels": {"G₀W₀_levels_[binding_eV,kinetic_eV,electrons,make-up]": [[8.5, 40.3, 1, "48% W 5d, 37% Br 4p"], [10.1, 21.0, 1, "93% Br 4p"], [10.3, 21.0, 3, "92% Br 4p"], [10.9, 21.7, 3, "65% Br 4p, 34% Cl 3p"], [11.1, 21.0, 1, "72% Br 4p, 28% Cl 3p"], [11.3, 24.5, 2, "71% Cl 3p, 27% Br 4p"], [11.5, 20.6, 2, "67% Br 4p, 30% Cl 3p"], [12.4, 18.3, 2, "74% Br 4p"], [12.7, 21.3, 4, "57% Br 4p, 37% Cl 3p"], [13.1, 19.6, 1, "43% Br 4p, 34% Cl 3p"], [13.5, 25.2, 2, "60% Br 4p, 26% W 5d"], [13.6, 25.5, 1, "47% W 5d, 31% Br 4p"], [13.9, 22.2, 1, "65% Cl 3p, 24% W 5d"], [13.9, 24.5, 4, "48% Cl 3p, 26% W 5d"], [14.2, 25.2, 1, "43% Cl 3p, 25% Br 4p"], [15.0, 26.2, 2, "68% Cl 3p"], [23.8, 14.6, 2, "89% Br 4s"], [24.5, 15.6, 2, "49% Cl 3s, 42% Br 4s"], [24.7, 14.5, 4, "70% Br 4s, 20% Cl 3s"], [26.0, 15.7, 2, "84% Cl 3s"], [52.0, 50.2, 4, "98% W 5p", "DFT's"], [52.6, 50.1, 2, "98% W 5p", "DFT's"], [88.1, 37.4, 2, "98% W 5s", "DFT's"]], "BEB_cross_section_Å²": {"10 eV": 0.123, "12 eV": 1.26, "15 eV": 4.97, "20 eV": 11.4, "30 eV": 19.0, "50 eV": 24.3, "70 eV": 24.7, "100 eV": 23.3, "200 eV": 17.6, "500 eV": 9.96, "1000 eV": 5.94}, "its_peak": {"eV": 64, "Å²": 24.8}, "BEB_rate_coefficient_for_Maxwellian_electrons_m³_per_s": {"kT = 2 eV": 7.8e-16, "kT = 3 eV": 6.3e-15, "kT = 5 eV": 4e-14, "kT = 10 eV": 1.9e-13}, "agreement": "Its first level, at 8.54 eV, is 2% below ωB97M-V's vertical ionisation energy without its spin–orbit shift. Its peak is 18% above that on Hartree–Fock's levels, and its rate at kT = 3 eV is 51% above theirs."}, "in_ωB97M-V": {"dipole_moment_D": 0.64, "mean_polarisability_Å³": 21.7}, "atoms_in_ωB97X-D3(BJ)_Å": "W 0.000 0.000 0.000; Cl -1.248 -0.520 -1.753; Cl -0.840 -1.739 1.241; Br 2.171 -0.943 0.273; Br 1.024 1.899 -1.135; Br -0.806 1.494 1.671", "notes_on_the_results": {"doubts": ["ωB97M-V is 0.35 eV from CCSD(T) for the vertical ionisation energy, so the main value is unsure."]}, "run_times": ["ωB97X-D3(BJ) relaxations of a neutral species, with its vibrations, and its single points in four functionals and with spin–orbit coupling, and its ions at that structure, its Hartree–Fock orbitals and its dipole in small fields, in PySCF (6 atoms): 4,300 s on 8 vCPUs (AMD EPYC).", "ωB97X-D3(BJ) single points of a neutral and its cation, with the neutral's Hartree–Fock orbitals and G0W0 levels, in PySCF (6 atoms): 524 s on 8 vCPUs (AMD EPYC)."]}